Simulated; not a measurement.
{"formula": "Y4Te3Se", "space_group": "Cmmm", "property": "optical response and colour of a metal", "method": {"name": "r²SCAN+rVV10", "program": "dft", "known_error": "In our tests on 21 metals, its reflectance near 633 nm missed the measured one by 4 percentage points in the median, but by 19 to 28 in copper, TiN and AuAl₂, and in an earlier test by 38 in VN."}, "notes": ["The spectrum is that of independent particles, without local fields or spin–orbit coupling. The free electrons' damping isn't calculated, but taken as 0.1 eV. The transitions between bands are smeared by 0.1 eV, and their lifetimes, which would smooth peaks and dips, are left out.", "A reflectance is a flat surface's at normal incidence, and the colour is that of its mirror reflection in daylight. They and ε are means over polarisations. The film is free-standing and has that mean ε, and the sunlight is AM1.5G. The sphere is far smaller than the wavelength, and a value for a range is a mean over photon energy. The dip is the lowest clear local minimum from 390 to 750 nm, and its place is only rough.", "The lowest plasmon is taken as the first energy at which ε₁ rises through zero with an ε₂ under 2, or under 5 if that zero is sharp. The strongest peak of energy loss can lie far higher. Over 8 eV ε₁ often grazes zero, so the plasmon can be many eV wide, and another zero could have counted. Its energy hasn't been tested against measurement."], "structure": {"cell": {"a": 8.592, "b": 12.114, "c": 4.261}, "sites": [["Y", "4g", 0.2212, 0, 0], ["Y", "4j", 0, 0.2325, 0.5], ["Te", "2c", 0.5, 0, 0.5], ["Te", "4e", 0.25, 0.25, 0], ["Se", "2d", 0, 0, 0.5]], "relaxed_in": "r²SCAN+rVV10", "starting_structure": "a calculated one from the Alexandria database"}, "values": {"unscreened_plasma_energy_of_free_electrons_eV": 3.19, "least_unscreened_plasma_energy_over_polarisations_eV": 2.49, "polarisation_of_plasmon_and_onset": "along c", "lowest_plasmon_eV": 15.99, "interband_onset_eV": null, "reflectance_percent": {"450 nm": 16, "550 nm": 36, "633 nm": 47, "650 nm": 49}, "permittivity_at_633_nm": {"ε1": -2.6, "ε2": 6.3}, "dip_in_reflectance": {"wavelength_nm": 440, "reflectance_percent": 15}, "interband_ε2": {"0.5 eV": 25, "0.75 eV": 30, "1 eV": 29, "1.25 eV": 16, "1.5 eV": 11, "2 eV": 6.1, "3 eV": 2.9, "5 eV": 8.0}, "plasmonic_quality_−ε1/ε2_at_633_nm": 0.41, "colour_CIELAB": {"L*": 66, "a*": 6, "b*": 32, "C*": 32}, "sunlight_absorbed_by_an_opaque_piece_percent": 49, "daylight_through_a_10_nm_film_percent": 62, "width_of_hyperbolic_range_eV": 0.0, "absorption_of_a_small_sphere_in_water_um2_per_um3": {"400 to 700 nm": 30, "700 to 1350 nm": 10}, "mean_interband_ε2_from_800_to_2500_nm": 22}, "ground_state": {"method": "r²SCAN+rVV10", "program": "dft", "energy_above_hull_meV_per_atom": 45, "magnetic_order": "none"}, "notes_on_the_results": {"notes": ["The free electrons' plasma energy is 3.19 eV (2.5 along a, 3.0 along b and 3.9 along c). The plasmon is given for light polarised along c, where the crystal conducts best. That polarisation's ε₁ first rises through zero at 2.34 eV, but with an ε₂ of 3.0 that is too damped to count as a plasmon. With such a loss a zero counts only if its width is under a fifth of its energy, and this one's width is 0.98 eV. The lowest zero that is sharp, or has little loss, is the plasmon at 15.99 eV.", "Up to 8 eV, the mean ε₂ of the transitions between bands has a local peak of 8.7 at 5.6 eV. For light polarised along c, the ε₂ of the transitions between bands is already over 1 at 0.3 eV, the lowest energy that is looked at, so no onset is given. A clear window, in which it stays under 1 just above the plasmon, is looked for only where the plasmon lies under 5 eV.", "At 633 nm, depending on the polarisation, it reflects 45% along a, 50% along b and 46% along c, a contrast of 4 points by the unrounded values.", "Between 0.5 and 5 eV, a small sphere of it in water absorbs with its most prominent peak at 2.27 eV, where its cross-section for each volume is 41 μm² per μm³ and ε is −2.2 + 5.4i for the polarisation that absorbs most. The sphere's plasmon needs ε₁ near −3.5 and a small ε₂.", "From 0.53 eV to 0.92 eV, ε₁ is negative for one polarisation and positive for another, and that is the widest of several such stretches. But to count as hyperbolic it has to be larger in size than ε₂ in both, and no such range is 0.05 eV wide. Within that stretch it comes nearest at 0.63 eV, where ε is 11 + 32i along a, 2.8 + 36i along b and −58 + 20i along c."]}, "run_times": {"this_property": ["r²SCAN+rVV10 single point with independent-particle optics (8 atoms, 250 k-points, 137 bands, k·p interpolation between the k-points): 1.7 min on 4 vCPUs (AMD EPYC)."]}}